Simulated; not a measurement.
{"formula": "CeY2PuP4", "space_group": "P2/m", "property": "relaxed structure and formation energy", "method": {"name": "r²SCAN", "program": "dft", "known_error": "On compounds of Pa to Cm in our tests, with or without rVV10, it missed over 50 measured formation enthalpies by 0.07 to 0.08 eV per atom and 147 volumes by 2.2% on average."}, "notes": ["A learned potential took the relaxation's first steps, and DFT finished it. No distortion of lower symmetry was looked for, except any that an order of spins or orbitals brings, so the crystal may be unstable against one.", "The values with spin–orbit coupling rest on a further run, with no atom moved and the spins started along c. All the others leave it out. With Pa to Cm we haven't tested the coupling's effect on the formation energy against measurement, and it can differ much between functionals and between programs.", "The hull is built from a list of measured and predicted phases of these elements, in the same method. Most of those were relaxed by a learned potential and then loosely by DFT, which in a few left the potential's cell as it was.", "In our tests the cohesive energies of 22 transition metals missed by 0.4 eV per atom on average, and a compound carries its elements' errors in proportion.", "In our tests the cohesive energies of Th to Cm missed by up to 1 eV per atom.", "The density takes Pu's mass number as 244.", "The states at the Fermi level are averaged over about 0.1 eV.", "A label such as Y1 counts that element's sites, in the structure's order.", "Our list of phases has no other structure of this formula, so none was compared.", "r²SCAN leaves the 4f electron of trivalent Ce at the Fermi level, which can make an insulator a metal. A partly filled 4f shell has several states in r²SCAN, and a calculation can end in one that is up to 0.1 eV per atom above the lowest.", "A partly filled 5f shell has several states in r²SCAN, and a calculation can end in one that is up to 0.1 eV per atom above the lowest, with another gap and another ranking of the magnetic orders. In our tests, r²SCAN's volumes for metals with moments on plutonium ran from 6% too small to 10% too large.", "The moments on plutonium are the spins alone, without the orbital moment, which opposes the spin and is usually as large or larger. The real moments on plutonium, and their order, may be quite different, and in many such metals they vanish. With five 5f electrons plutonium's real moment is about 1 μB at most, and with six it is zero, so a larger spin here doesn't mean a larger real moment.", "Plutonium has no stable isotope, so this crystal is radioactive.", "DFT can miss strong correlation in the 5f bands of plutonium, so the real states at the Fermi level may be quite different.", "r²SCAN can give a metal moments that are too large, or that the real one lacks, and can choose the wrong order.", "The moment on Ce is the spin alone, without the orbital moment, which opposes the spin and is usually larger."], "values": {"formation_energy_eV_per_atom": -1.751, "energy_above_hull_meV_per_atom": 6, "cohesive_energy_eV_per_atom": 5.38, "band_gap_eV": 0.0, "states_at_fermi_level_per_eV_per_atom": 0.53, "unenhanced_sommerfeld_coefficient_mJ_per_K2_per_mol_of_atoms": 1.24, "density_g_per_cm3": 5.96, "volume_Å3_per_atom": 23.9, "magnetic_order": "antiferromagnetic", "net_moment_μB_per_formula_unit": 0.0, "formation_energy_with_spin_orbit_eV_per_atom": -1.75, "band_gap_with_spin_orbit_eV": 0.0, "dimensions_of_bonding": 3, "is_polar": false, "nearest_neighbours_Å": {"Y–P": 2.85, "Pu–P": 2.88, "Ce–P": 2.91}, "neighbours": {"Ce": "6 P at 2.91 Å [CeP₆ octahedron]", "Y1": "6 P (4 at 2.87 and 2 at 2.88 Å) [YP₆ octahedron]", "Y2": "6 P (4 at 2.85 and 2 at 2.86 Å) [YP₆ octahedron]", "Pu": "6 P (2 at 2.88 and 4 at 2.89 Å) [PuP₆ octahedron]", "P1": "3 Y (1 at 2.86 and 2 at 2.87 Å), 2 Pu at 2.89 Å and 1 Ce at 2.91 Å", "P2": "3 Y (2 at 2.85 and 1 at 2.88 Å), 1 Pu at 2.88 Å and 2 Ce at 2.91 Å"}, "lowest_mixture_of_other_formulas": [{"formula": "YP", "space_group": "Fm-3m", "share_of_atoms": 0.45, "formation_energy_eV_per_atom": -1.872, "structure_is_from": "the Materials Project"}, {"formula": "YPu5P6", "space_group": "C2/m", "share_of_atoms": 0.3, "formation_energy_eV_per_atom": -1.578, "structure_is_from": "Alexandria"}, {"formula": "CeP", "space_group": "Fm-3m", "share_of_atoms": 0.25, "formation_energy_eV_per_atom": -1.767, "structure_is_from": "the Materials Project"}], "energy_above_that_mixture_meV_per_atom": 6}, "structure": {"cell": {"a": 7.051, "b": 4.077, "c": 7.058, "beta": 109.52}, "sites": [["Ce", "1a", 0, 0, 0], ["Y", "1e", 0.5, 0.5, 0], ["Y", "1g", 0.5, 0, 0.5], ["Pu", "1f", 0, 0.5, 0.5], ["P", "2m", 0.2541, 0, 0.7498], ["P", "2n", 0.2548, 0.5, 0.2543]], "relaxed_in": "r²SCAN", "before_relaxation": {"source": "a calculated one from the Alexandria database", "left_out_as_compressed": true, "compared_with": "the relaxed cell, which is over 3% larger"}}, "notes_on_the_results": {"notes": ["Through its 6 P, Ce shares edges with 2 Ce, 6 Y and 4 Pu, and corners with 6 Y. Through its 6 P, Y1 shares edges with 4 Ce, 6 Y and 2 Pu, and corners with 6 Pu. Through its 6 P, Y2 shares edges with 2 Ce, 6 Y and 4 Pu, and corners with 6 Ce. Through its 6 P, Pu shares edges with 4 Ce, 6 Y and 2 Pu, and corners with 6 Y.", "The formation energy is relative to fcc Ce, hcp Y (ferromagnetic in r²SCAN, unlike the real metal; the moments lower that metal by about 40 meV per Y atom), distorted δ-Pu (not its usual form, antiferromagnetic in r²SCAN, unlike the real metal) and black P (measured enthalpies usually start from red P or else from white P, which lies higher)."]}, "run_times": {"relaxation_and_ground_state": ["The learned potential PET-OMat, first guess at the structure, which DFT may not use (8 atoms): 10 s on 4 vCPUs (AMD EPYC).", "r²SCAN single point (8 atoms, 54 k-points, spin-polarised): 77 s on 4 vCPUs (Intel Xeon).", "r²SCAN single point, 27 runs (spin-polarised): from 30 s (16 atoms, 120 k-points, light settings) to 68 min (32 atoms, 108 k-points) on 16 vCPUs, summing to 3.5 h.", "r²SCAN relaxation (8 atoms, 224 k-points, spin-polarised, 8 steps): 6.3 min on 16 vCPUs (Intel Xeon).", "r²SCAN relaxation, 4 runs (spin-polarised): from 8.1 min (16 atoms, 120 k-points, 4 steps) to 27 min (32 atoms, 60 k-points, 5 steps) on 32 vCPUs (Intel Xeon), summing to 65 min.", "r²SCAN single point, with its SCF unconverged (32 atoms, 75 k-points, spin-polarised, light settings): 6.1 min on 16 vCPUs (Intel Xeon).", "r²SCAN relaxation, with its SCF unconverged, 3 runs (spin-polarised): from 3.9 min (16 atoms, 120 k-points) to 5.4 min (16 atoms, 216 k-points) on 16 vCPUs (Intel Xeon), summing to 14 min.", "r²SCAN single point with band energies, with its SCF unconverged (32 atoms, 108 k-points, bands at 120 k-points, spin-polarised): 13 min on 16 vCPUs (Intel Xeon).", "r²SCAN single point with band energies (32 atoms, 108 k-points, bands at 120 k-points, spin-polarised): 24 min on 32 vCPUs (Intel Xeon).", "r²SCAN single point with density of states (32 atoms, 24 k-points, 192-point k-mesh for the density of states, spin-polarised): 12 min on 16 vCPUs (AMD EPYC).", "r²SCAN+SOC single point with density of states, with its SCF unconverged, 2 runs (32 atoms, 24 k-points, 192-point k-mesh for the density of states): 25 to 43 min each on 16 vCPUs.", "r²SCAN+SOC single point with density of states (32 atoms, 24 k-points, 192-point k-mesh for the density of states): 92 min on 32 vCPUs (AMD EPYC).", "Together these used 184 vCPU-hours."]}}